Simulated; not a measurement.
{"formula": "Bi2Te2Se", "space_group": "R-3m", "property": "point defect", "of": {"defect": "Sn on Bi's site"}, "method": {"name": "HSE06 supercell at one k-point, with the atoms held where r²SCAN+rVV10 left them after a search in PBEsol, and corrected for its size", "program": "VASP 6.6.1, with our DFT code for the band gap and the permittivities, and pydefect 0.10.1 for the correction", "known_error": "Twenty donors' levels were 0.13 eV from measured ones on average, but the eight deeper than 0.1 eV were 0.3 off and the worst 1.2."}, "notes": ["Charges from +1 to −1 were calculated, in a supercell of 50 atoms whose images lie 11.4 Å apart. There, at one mean-value k-point, away from Γ, VASP relaxed seven defect structures with PBEsol, and then, with r²SCAN+rVV10, the best at each charge that the defect held. A relaxation stops, often at its first step in the second functional, once it is predicted to gain under 4 meV more in the first or 8 meV in the second, and that gain is counted. One that runs out of steps may have up to 50 meV left. The size correction (after Kumagai and Oba) uses a static permittivity of 18 to 83 by axis.", "Only the nearest neighbours are listed, so longer bonds may be left out.", "The remaining notes are on the crystal's structure and ground state.", "The ground state's two gaps alone don't show whether spin–orbit coupling has inverted the bands.", "Without spin–orbit coupling, the gap in r²SCAN+rVV10 of a compound of Pb, Bi or Po can be far wider than the real one, as it is in PbTe and Bi₂Te₃.", "With spin–orbit coupling a gap in r²SCAN+rVV10 is usually too narrow, unless the bands are inverted, so it needn't be nearer the real one than the gap without."], "caution": "Some of these results are doubtful; see the notes after them.", "structure": {"cell": {"a": 4.303, "c": 30.935}, "sites": [["Bi", "6c", 0, 0, 0.3931], ["Te", "6c", 0, 0, 0.2168], ["Se", "3a", 0, 0, 0]], "relaxed_in": "r²SCAN+rVV10", "starting_structure": "a calculated one from the Materials Project"}, "values": {"host_band_gap_eV": 0.71, "stable_charges": [1, -1], "further_charges_may_be_stable": true, "transition_levels": [{"charges": "+1/-1", "above_valence_band_eV": 0.28, "below_conduction_band_eV": 0.42}]}, "ground_state": {"method": "r²SCAN+rVV10", "program": "our DFT code", "energy_above_hull_meV_per_atom": 0, "magnetic_order": "none"}, "notes_on_the_results": {"notes": ["VASP then ran HSE06 on three of the defect's structures and on the perfect cell, with the atoms held. Those are the states that were stable in r²SCAN or might become so, and the hybrid hasn't tested any other charge. The valence-band top is the perfect cell's highest level, moved by r²SCAN's step from its k-point to the true top, and the gap of 0.7 eV is HSE06's by our DFT code. These values leave out spin–orbit coupling, which narrows the ground state's gap by 0.31 eV.", "As the Fermi level rises through the gap, the defect's charge goes from +1 to −1. (+1/−1) lies 0.28 eV above the valence-band top and 0.42 eV below the conduction-band bottom. It takes more than one electron at once, but there the charge 0 lies 0.03 eV higher, so near that a negative U isn't shown.", "Counting from the valence-band top, the study from r²SCAN+rVV10's energies, in the same gap, has (+1/−1) at 0.28 eV. Not all of that study's levels are settled.", "At a charge of −1, it has 3 Te at 3.04 to 3.06 Å and 3 Se at 3.12 Å, where Bi had 3 Te at 3.04 Å and 3 Se at 3.10 Å. At a charge of +1, it has 3 Se at 2.86 to 2.92 Å and 3 Te at 2.94 to 2.97 Å, where Bi had 3 Te at 3.04 Å and 3 Se at 3.10 Å."]}, "run_times": {"this_property": ["Our DFT code, r²SCAN single point, 2 runs (5 atoms): 3 s (64 k-points) and 4 s (338 k-points) on 4 vCPUs (AMD EPYC).", "Our DFT code, r²SCAN single point with band energies, 3 runs (5 atoms): from 6 s (147 k-points, bands at 3 k-points) to 7 s (147 k-points, bands at 88 k-points) on 4 vCPUs (AMD EPYC), summing to 19 s.", "Our DFT code, HSE06 single point with band energies (5 atoms, 100 k-points, bands at 4 k-points): 6.5 min on 16 vCPUs (AMD EPYC).", "Our DFT code, r²SCAN DFPT Γ-point phonons, permittivity and Born charges with their ground state (5 atoms, 338 k-points, further k-points of its own for the field's response): 79 s on 16 vCPUs (AMD EPYC).", "pydefect, finite-size charge corrections, 8 runs: 2 to 3 s each on 4 vCPUs, summing to 19 s.", "Its runs, timed or not, include those on the perfect crystal, and the semilocal search for the defect's structures."]}}